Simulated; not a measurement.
{"formula": "La2Ir3PtAs4", "space_group": "P-4m2", "property": "plasma frequency and Fermi velocity", "method": {"name": "r²SCAN", "program": "The DFT code and BoltzTraP2 26.3.1", "known_error": "In our tests on 28 metals, its plasma frequencies missed the measured ones by 13% in the median and were mostly too high, most of all in the magnets Fe and FeSn, at 1.7 and 2.6 times the measured."}, "notes": ["BoltzTraP2 interpolated the bands from 924 irreducible k-points. The sums over the Fermi surface are at 300 K, without spin–orbit coupling. The plasma frequency is Drude's, unscreened. All electrons are taken to have one mean free path λ, which isn't calculated. Correlations that make electrons heavier are left out.", "These are the figures of the magnetic order that is given, and can change much with that order.", "The remaining notes are on the crystal's structure and ground state.", "The magnetic orders were compared without spin–orbit coupling, which is strong on Ir, and can change which is lowest."], "caution": "The crystal's structure or ground state is in some doubt; see the notes after the results.", "structure": {"cell": {"a": 4.389, "c": 9.867}, "sites": [["La", "2g", 0, 0.5, 0.2542], ["Ir", "1a", 0, 0, 0], ["Ir", "2g", 0, 0.5, 0.6131], ["Pt", "1b", 0.5, 0.5, 0], ["As", "1c", 0.5, 0.5, 0.5], ["As", "1d", 0, 0, 0.5], ["As", "2g", 0, 0.5, 0.8618]], "relaxed_in": "r²SCAN", "starting_structure": "a calculated one from the Alexandria database"}, "values": {"plasma_frequency_eV": 3.1, "rms_fermi_velocity_1e5_m_per_s": 4.04, "resistivity_times_mean_free_path_1e-16_ohm_m2": 22.3, "lowest_plasma_frequency_eV": 2.77, "highest_plasma_frequency_eV": 3.25, "resistivity_times_mean_free_path_along_best_axis_1e-16_ohm_m2": 19.8, "resistivity_times_mean_free_path_along_worst_axis_1e-16_ohm_m2": 29.9}, "ground_state": {"method": "r²SCAN", "program": "dft", "energy_above_hull_meV_per_atom": 60, "magnetic_order": "antiferromagnetic"}, "notes_on_the_results": {"notes": ["The plasma frequency is 3.25 eV in the ab plane and 2.77 along c, with a root mean square of 3.10. On their own k-mesh, these sums have 0.43 states per eV and atom at the Fermi level.", "The resistivity times λ is 19.8 × 10⁻¹⁶ Ω m² in the ab plane and 29.9 along c, with a harmonic mean of 22.3.", "The remaining notes are on the crystal's structure and ground state.", "DFT often gives a metal weak moments that the real one lacks, so this one's may not be real.", "Spin–orbit coupling takes the ground state's largest spin moment from 0.39 to 0.24 μB."]}, "run_times": {"this_property": ["r²SCAN single point with band energies, 10 runs (20 atoms, 256 k-points, spin-polarised): from 62 s (bands at 30 k-points) to 6.2 min (bands at 462 k-points) on 16 vCPUs (AMD EPYC), summing to 42 min.", "BoltzTraP2, band interpolation and Boltzmann transport, 5 runs (20 atoms, 16 bands): from 5 s (30 irreducible k-points) to 13 s (924 irreducible k-points) on 4 vCPUs (AMD EPYC), summing to 37 s.", "Together these used 11 vCPU-hours."]}}